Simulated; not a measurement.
{"formula": "Ti3TaAl2C2", "space_group": "P3m1", "property": "electric field gradients and quadrupole couplings", "method": {"name": "r²SCAN", "program": "dft", "known_error": "In our tests on 74 crystals, 83 quadrupole couplings of various elements lay typically 10% from the measured ones, and within 25% four times in five, though small ones can be far off."}, "notes": ["The gradients are for atoms at rest. Vzz is the tensor's principal value of largest size. A coupling is the size of eQVzz/h, for the isotope's tabulated quadrupole moment Q (Stone, IAEA, INDC(NDS)-0833, 2021). A site's number counts its element's sites in the structure's order.", "Spin–orbit coupling is left out, which can move the gradients at and beside Ta. In our tests it moved some heavy elements' by next to nothing, and Bi's in Bi₂Se₃ by over half."], "caution": "Some of these results are doubtful; see the notes after them.", "structure": {"cell": {"a": 3.052, "c": 13.804}, "sites": [["Ti", "1a", 0, 0, 0], ["Ti", "1a", 0, 0, 0.33], ["Ti", "1b", "1/3", "2/3", 0.4972], ["Ta", "1b", "1/3", "2/3", 0.8245], ["Al", "1a", 0, 0, 0.6605], ["Al", "1b", "1/3", "2/3", 0.1651], ["C", "1c", "2/3", "1/3", 0.4131], ["C", "1c", "2/3", "1/3", 0.9174]], "relaxed_in": "r²SCAN", "starting_structure": "a calculated one, made by putting other elements into a structure from the Materials Project or the Crystallography Open Database and relaxing it with the learned potential PET-OMat"}, "values": {"sites": {"Ti1": {"Vzz_1e21_V_per_m2": 1.68, "asymmetry": 0.0, "isotope": "49Ti", "quadrupole_coupling_size_MHz": 10.0, "highest_NQR_line_MHz": 2.14}, "Ti2": {"Vzz_1e21_V_per_m2": 2.38, "asymmetry": 0.0, "isotope": "49Ti", "quadrupole_coupling_size_MHz": 14.2, "highest_NQR_line_MHz": 3.04}, "Ti3": {"Vzz_1e21_V_per_m2": 2.57, "asymmetry": 0.0, "isotope": "49Ti", "quadrupole_coupling_size_MHz": 15.4, "highest_NQR_line_MHz": 3.3}, "Ta": {"Vzz_1e21_V_per_m2": 9.5, "asymmetry": 0.0, "isotope": "181Ta", "quadrupole_coupling_size_MHz": 728, "highest_NQR_line_MHz": 156}, "Al1": {"Vzz_1e21_V_per_m2": -4.24, "asymmetry": 0.0, "Vzz_axis": "along c", "isotope": "27Al", "quadrupole_coupling_size_MHz": 15.0, "highest_NQR_line_MHz": 4.51}, "Al2": {"Vzz_1e21_V_per_m2": -4.43, "asymmetry": 0.0, "Vzz_axis": "along c", "isotope": "27Al", "quadrupole_coupling_size_MHz": 15.7, "highest_NQR_line_MHz": 4.72}, "C1": {"Vzz_1e21_V_per_m2": 0.32, "asymmetry": 0.0}, "C2": {"Vzz_1e21_V_per_m2": 0.31, "asymmetry": 0.0}}}, "ground_state": {"method": "r²SCAN", "program": "dft", "energy_above_hull_meV_per_atom": 2, "magnetic_order": "none"}, "notes_on_the_results": {"notes": ["By Löwdin's projections, Al1's p orbital along the axis of Vzz holds 1.02 electrons, and the two across it 0.68 each on average; Al2's p orbital along the axis of Vzz holds 1.06 electrons, and the two across it 0.69 each on average. These counts move charge from anions to cations, so they compare only between sites with like neighbours, and to about 0.03 electron. In our tests such counts followed large changes of a gradient, but not always those of about 10%.", "At Ti1, Ti2, Ti3, Ta, C1 and C2, a coarser mesh of k-points may change the gradient by up to a quarter, or by 0.04 × 10²¹ V/m² where it is small."]}, "run_times": {"this_property": ["r²SCAN single point with electric field gradients (8 atoms, 4,374 k-points): 15 s on 16 vCPUs (AMD EPYC).", "r²SCAN single point with electric field gradients (8 atoms, 1,764 k-points): 31 s on 4 vCPUs (AMD EPYC).", "r²SCAN single point (8 atoms, 972 k-points): 23 s on 4 vCPUs (AMD EPYC).", "Together these used 7.6 vCPU-minutes."]}}